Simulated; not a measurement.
{"formula": "CsRbCu2ZrSe4", "space_group": "P2", "property": "relaxed structure and formation energy", "method": {"name": "r²SCAN+rVV10", "program": "dft"}, "notes": ["A learned potential took the relaxation's first steps, and DFT finished it. No distortion of lower symmetry was looked for, except any that an order of spins or orbitals brings, so the crystal may be unstable against one.", "The hull is built from a list of measured and predicted phases of these elements, in the same method. Most of those were relaxed by a learned potential and then loosely by DFT, which in a few left the potential's cell as it was.", "In our tests the cohesive energies of 22 transition metals missed by 0.4 eV per atom on average, and a compound carries its elements' errors in proportion.", "A label such as Cu1 counts that element's sites, in the structure's order.", "Our list of phases has no other structure of this formula, so none was compared.", "r²SCAN+rVV10 puts Cu's and Ag's filled d levels too high, so such a compound's gap is typically 0.6 to 1.1 eV too narrow, and can close."], "values": {"formation_energy_eV_per_atom": -1.151, "energy_above_hull_meV_per_atom": 21, "cohesive_energy_eV_per_atom": 4.11, "band_gap_eV": 2.02, "gap_is_direct": false, "least_direct_gap_eV": 2.21, "density_g_per_cm3": 5.1, "volume_Å3_per_atom": 27.25, "magnetic_order": "none", "dimensions_of_bonding": 3, "is_polar": true, "nearest_neighbours_Å": {"Cu–Se": 2.5, "Zr–Se": 2.53, "Cs–Se": 3.59, "Rb–Se": 3.6}, "neighbours": {"Cs": "8 Se at 3.59 to 3.71 Å [CsSe₈ cube]", "Rb": "8 Se (2 at 3.60, 4 at 3.65 and 2 at 3.69 Å) [RbSe₈ cube]", "Cu1 and Cu2": "4 Se at 2.50 Å and 2 Zr at 2.94 to 2.95 Å [CuSe₄ tetrahedron, angles 106 to 113°]", "Zr": "4 Se at 2.53 Å and 4 Cu (1 at 2.94 and 3 at 2.95 Å) [ZrSe₄ tetrahedron, angles 107 to 114°]", "Se1 and Se2": "2 Cu at 2.50 Å, 1 Zr at 2.53 Å, 2 Cs at 3.59 to 3.71 Å and 2 Rb at 3.60 to 3.69 Å"}, "lowest_mixture_of_other_formulas": [{"formula": "Rb2Cu2ZrSe4", "space_group": "C2/m", "share_of_atoms": 0.5, "formation_energy_eV_per_atom": -1.162, "structure_is_from": "Alexandria"}, {"formula": "Cs2ZrSe3", "space_group": "Cmcm", "share_of_atoms": 0.167, "formation_energy_eV_per_atom": -1.641, "structure_is_from": "the Materials Project"}, {"formula": "CsCuZrSe3", "space_group": "Cmcm", "share_of_atoms": 0.167, "formation_energy_eV_per_atom": -1.349, "structure_is_from": "the Materials Project"}, {"formula": "CsCu2Se2", "space_group": "I4/mmm", "share_of_atoms": 0.139, "formation_energy_eV_per_atom": -0.67, "structure_is_by_analogy": true}, {"formula": "Cu", "share_of_atoms": 0.028}], "energy_above_that_mixture_meV_per_atom": 21}, "structure": {"cell": {"a": 5.895, "b": 5.897, "c": 7.626, "beta": 112.33}, "sites": [["Cs", "1a", 0, 0, 0], ["Rb", "1c", 0.5, 0.4851, 0], ["Cu", "1b", 0, 0.7427, 0.5], ["Cu", "1d", 0.5, 0.2419, 0.5], ["Zr", "1d", 0.5, 0.7412, 0.5], ["Se", "2e", 0.1492, 0.4881, 0.3048], ["Se", "2e", 0.3427, 0.995, 0.6958]], "relaxed_in": "r²SCAN+rVV10", "before_relaxation": {"source": "a calculated one from the Open Quantum Materials Database", "space_group": "P2", "cell": {"a": 6.005, "b": 6.011, "c": 7.721, "beta": 112.25}, "sites": [["Cs", "1a", 0, 0, 0], ["Rb", "1c", 0.5, 0.4809, 0], ["Cu", "1b", 0, 0.7391, 0.5], ["Cu", "1d", 0.5, 0.2386, 0.5], ["Zr", "1d", 0.5, 0.7383, 0.5], ["Se", "2e", 0.152, 0.4865, 0.3053], ["Se", "2e", 0.3433, 0.9901, 0.6952]]}}, "notes_on_the_results": {"notes": ["Through its 4 Se, each Cu shares edges with 2 Zr, and corners with 4 Cu (Cu–Se–Cu 113°). Through its 4 Se, Zr shares edges with 4 Cu. That count leaves out Cs and Rb.", "The formation energy is relative to bcc Cs, bcc Rb, fcc Cu, ω-Zr (lower in r²SCAN+rVV10 than its usual form) and trigonal Se.", "No moments survive from a start with parallel spins.", "The band gap is indirect, from the zone-boundary point k = (0, 0.5, 0) to the zone-boundary point k = (0, 0, 0.5). The least direct gap lies at the zone-boundary point k = (0, 0, 0.5). Here k is in the reciprocal axes of the conventional cell."], "on_the_method": {"known_error": "On compounds with a large volume per atom in our tests, it missed measured formation enthalpies by 0.06 eV per atom and volumes by 1.7% on average. Its competing phases and elements may have used any of our builds. Put on one zero, their energies agreed within 0.13 meV per atom in nine of ten, but about one magnetic run in fifty ended in another state."}}, "run_times": {"relaxation_and_ground_state": ["The learned potential PET-MAD, first guess at the structure, which DFT may not use (9 atoms): 12 s on 4 vCPUs (AMD EPYC).", "r²SCAN+rVV10 single point, 2 runs (9 atoms): 33 s (36 k-points, spin-polarised) and 51 s (160 k-points) on 4 vCPUs (Intel Xeon).", "r²SCAN+rVV10 relaxation (9 atoms, 36 k-points, 5 steps): 65 s on 4 vCPUs (Intel Xeon).", "r²SCAN+rVV10 single point with band energies (9 atoms, 36 k-points, bands at 107 k-points): 20 s on 16 vCPUs (Intel Xeon).", "r²SCAN+rVV10 single point with band energies (9 atoms, 36 k-points, bands at 18 k-points): 47 s on 4 vCPUs (Intel Xeon).", "Together these used 19 vCPU-minutes."]}}